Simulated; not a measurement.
{"reaction": "[Ni(H₂O)₆]²⁺ + C₂H₃O₂⁻ ⇌ [Ni(C₂H₃O₂)(H₂O)₅]⁺ + H₂O", "what": "Binding of C₂H₃O₂⁻, to give Ni(II) with 1 × acetate, at a net charge of +1", "ligand": {"name": "acetate", "as_a_neutral_molecule": "C₂H₄O₂", "SMILES_without_its_movable_protons,_and_with_its_donors_numbered": "[O-:1]C(C)=[O:2]"}, "about": "An equilibrium in water at 25 °C and infinite dilution, of the sort that decides what wet etches, cleans and polishes dissolve and keep in solution. A complex here has one central atom, and is given in its lowest form found, with whatever number of bound waters that has. Ions and ligands are crossed to fill series, so many of these species would really precipitate, polymerise or react further, or form too slowly to be seen, and none of that is considered.", "series": ["Binding of C₂H₃O₂⁻, to give M(II) with 1 × acetate, at a net charge of +1", "Binding of L, with a charge of −1, to give Ni(II) with 1 × L, at a net charge of +1", "Binding of C₂H₃O₂⁻, to give Ni(II) with n × acetate, at a net charge of +2 − n"], "method": {"solvent": "There are two models of the water, both inside a continuum. The fuller one gives each solute 12 explicit outer waters, beyond any that are bound to its centre. The other has no outer waters. The continuum has no hydrogen bonds, and hydrates small or highly charged ions too weakly, so without outer waters a reaction that neutralises charge is often too favourable by many powers of ten.", "structures": "The learned potential OrbMol-v2, with a cheap continuum and corrections from DFT, searched the number of bound waters, the donors, the protons' places, the shape and the conformation. The lowest forms were then relaxed in B3LYP-D4 by PySCF, in C-PCM water with SMD's radii, with def2-SVP on H to F, def2-TZVP on heavier atoms (less the main groups' f functions), and diffuse functions on N, chalcogens and halogens. They were ranked by their free energy in ωB97M-V, the main method, less 8 kJ/mol for each bound water, which is our estimate of its gain from outer waters. The lowest was given outer waters, as were any close second and any likely form with one or two more bound waters, which may last only among outer ones. The lowest of those was then taken, by that method and the potential's vibrations, or by DFT's own where those were in doubt. It's used in every method. The model with no outer waters uses the form from which that cluster was begun, which needn't be its own lowest. Except under its clusters, a species is described below as it is with no outer waters.", "outer_waters": "The learned potential searched about 250 arrangements of the outer waters on that form, and B3LYP-D4 relaxed the whole of the likeliest cluster in which the solute keeps its protons and ligands. Its vibrations are from one-sided differences of DFT's forces, less the potential's estimate of their anharmonic error. A solute X has the chemical potential of X(H₂O)₁₂, less that of (H₂O)₁₂ at a twelfth of the liquid's concentration. One minimum so stands for the liquid's many arrangements. Bound waters may come off as it relaxes, which leaves more than 12 outer ones, and those further ones are subtracted at water's own chemical potential. The solute's conformation isn't searched again among the waters, so it may keep an inner hydrogen bond that they would really open. A free ligand, or an ion with only water's ligands, usually has the mean of two or three independent searches. Any CCSD(T) value with outer waters is ωB97M-V's, plus what CCSD(T) changes in the reaction without them, in which each proton is for this counted as H₃O⁺ less H₂O. There is none if a species has another form among the waters.", "free_energies": "All methods share the terms for nuclear motion: a rigid rotor with B3LYP-D4's unscaled harmonic vibrations, from differences of its forces, with Grimme's free-rotor entropy for modes under about 100 cm⁻¹. Small imaginary wavenumbers, which waters' nearly free turns often give, count as real. The terms include the spin's multiplicity and the symmetry number, which for a complex and its clusters is that of its donors on the nearest ideal polyhedron, halved if it's chiral and its ligand isn't. A linear complex has the whole molecule's, if that is larger. Other forms, conformers and orbital degeneracy aren't counted. Solutes are at 1 mol/L, and water is the pure liquid.", "energies": "Final energies are single points by PySCF, in the def2-TZVPD basis with density fitting, in SMD's continuum of water at 25 °C, with SMD18's radii for Br and I and at least 2 Å for each metal. Elements past Kr have def2's scalar-relativistic core potentials, and there is no other relativity, no spin–orbit coupling and no counterpoise correction. The second continuum is C-PCM, with 1.2 times the van der Waals radii (1.32 Å for H, and at least 2.4 Å for metals) and no surface tensions. The values in a vacuum are on the same structures. There most ions with two or more negative charges don't bind their last electrons, which only the basis holds in. Open shells are unrestricted. Several fillings of the centre's open shell were tried where its levels lie close.", "water": "With outer waters, a water molecule's chemical potential is the step from (H₂O)₁₂ to (H₂O)₁₃, by the means of about 16 searches of each. Without them, it's that of one molecule in the continuum, at 55.34 mol/L.", "properties": "Charges, spins and Wiberg's bond orders are of ωB97M-V's orbitals in SMD, in intrinsic atomic orbitals that are built on the free atoms' Hartree–Fock orbitals. The frontier levels are that calculation's too, where the lowest empty one is often a diffuse state, and the dipole is about the centre of mass.", "tests": "Of 464 species that were searched again with twice the starts, 13 came out over 14 kJ/mol lower with outer waters, which is 2.5 powers of ten in a constant, and 13 as much higher. The largest fall was 25 kJ/mol. Of 925 searches of outer waters on ions that had several, 1 ended over 25 kJ/mol above their middle one, or the lower of two. Such a stray is left out, but wouldn't be noticed in a complex with a ligand, which nearly always has only one. In 189 reactions with no outer waters, ωB97M-V/def2-QZVPPD was 2.9 kJ/mol from the main method on average (4.2% of their free energies' mean size). In 189 reactions with no outer waters, ωB97M-V by Psi4 was 0.9 kJ/mol from the main method on average (1.3% of their free energies' mean size).", "runs": "The runs below include those on rival forms, whose warnings needn't apply to the forms that are used."}, "results": [{"model": "with 12 outer waters", "equation": "[Ni(H₂O)₆]²⁺ + C₂H₃O₂⁻ ⇌ [Ni(C₂H₃O₂)(H₂O)₅]⁺ + H₂O", "known_error": "Against 553 binding constants that were measured, or follow from measured constants, ωB97M-V's values with 12 outer waters were 2.5 powers of ten off on average (50% of their mean size), with a mean error of +1.8. The other methods' average misses were: PBE0-D3(BJ) 3.3, r²SCAN-D4 2.9, CCSD(T) 2.5 (on 131). Between like-charged cases that differ only in the ion or the ligand, the 2741 changes were off by 67% of their measured mean size, and 92% of the 1754 of a power of ten or more had the right sign. Within one oxidation state, the 2708 changes were off by 67% of their measured mean size, and 92% of the 1736 of a power of ten or more had the right sign. The check of ωB97M-V, whose marks were 2 powers of ten, 50% and 85%, was missed. For the 270 with a ligand that we class, like this one, as binding by one donor, the mean error was +0.3, with a standard deviation of 1.9. For the 137 with this case's charges, the mean error was +1.3, with a standard deviation of 2.0. For the 43 with this ion, the mean error was +3.4, with a standard deviation of 2.5. For the 17 with this ligand, the mean error was +0.6, with a standard deviation of 1.3.", "scatter": "Independent searches of one solute's outer waters scatter by about 6 kJ/mol, which here is a standard deviation of about 1.3 in the value.", "log₁₀ K of binding": {"ωB97M-V": 4.0, "PBE0-D3(BJ)": 4.1, "r²SCAN-D4": 4.2}, "agreement": "The 3 methods agree in sign, and span 0.2, or 5% of ωB97M-V's value. They share the structures and the model of the water, whose errors aren't in that spread."}, {"model": "with no outer waters", "equation": "[Ni(H₂O)₆]²⁺ + C₂H₃O₂⁻ ⇌ [Ni(C₂H₃O₂)(H₂O)₅]⁺ + H₂O", "known_error": "Against 553 binding constants that were measured, or follow from measured constants, ωB97M-V's values with no outer waters were 9.3 powers of ten off on average (185% of their mean size), with a mean error of +9.3. The other methods' average misses were: PBE0-D3(BJ) 10.0, r²SCAN-D4 10.1, LC-ωPBE-D3(BJ) 10.4, CCSD(T) 9.1 (on 188). Between like-charged cases that differ only in the ion or the ligand, the 2741 changes were off by 121% of their measured mean size, and 93% of the 1754 of a power of ten or more had the right sign. Within one oxidation state, the 2708 changes were off by 120% of their measured mean size, and 93% of the 1736 of a power of ten or more had the right sign. The check of ωB97M-V, whose marks were 2 powers of ten, 50% and 85%, was missed. For the 270 with a ligand that we class, like this one, as binding by one donor, the mean error was +6.9, with a standard deviation of 5.1. For the 137 with this case's charges, the mean error was +7.7, with a standard deviation of 4.2. For the 43 with this ion, the mean error was +9.3, with a standard deviation of 5.4. For the 17 with this ligand, the mean error was +5.8, with a standard deviation of 2.4.", "log₁₀ K of binding": {"ωB97M-V": 8.0, "PBE0-D3(BJ)": 8.0, "r²SCAN-D4": 9.1, "LC-ωPBE-D3(BJ)": 7.8}, "agreement": "The 4 methods agree in sign, and span 1.3, or 16% of ωB97M-V's value. They share the structures and the model of the water, whose errors aren't in that spread.", "in_another_continuum": {"ωB97M-V in C-PCM": 13.4}}], "free_energy's_parts_kJ_per_mol": {"ωB97M-V energy in a vacuum": -933.8, "ωB97M-V SMD solvation": 868.3, "B3LYP-D4 nuclear motion, with spin and symmetry": 19.8, "total with no outer waters": -45.8, "ωB97M-V change to the model with outer waters": 23.1, "total with 12 outer waters": -22.6}, "species": [{"species": "[Ni(H₂O)₆]²⁺", "spin": "triplet", "spins_tried": ["triplet"], "ωB97M-V_⟨S²⟩": 2.003, "coordination_number": 6, "shape": "octahedral", "bonds_to_the_centre": [{"donor": "H₂O", "B3LYP-D4_lengths_Å": [2.083, 2.084, 2.085, 2.086, 2.086, 2.088], "ωB97M-V_bond_orders": [0.17, 0.17, 0.17, 0.17, 0.17, 0.16]}], "ωB97M-V_charges_e": {"Ni": 1.42, "H₂O, on average": 0.1}, "ωB97M-V_spin_on_the_centre": 1.78, "most_positive_proton": {"on": "O", "ωB97M-V_charge_e": 0.436, "B3LYP-D4_bond_length_Å": 0.972}, "ωB97M-V_levels_eV": {"highest filled": -11.33, "lowest empty": 0.349}, "ωB97M-V_dipole_D": 3.65, "ωB97M-V_SMD_solvation_energy_kJ_per_mol": -916.6, "B3LYP-D4_zero_point_energy_kJ_per_mol": 390.5, "B3LYP-D4_symmetric_stretch_of_the_bonds_to_the_centre_cm⁻¹": 361, "symmetry_number": 24, "searched": {"relaxations by the learned potential": 264, "constitutions ranked by DFT": 7, "forms that DFT began to relax": 5}, "its_clusters_with_outer_waters": [{"hydrogen_bonds_given_to_the_outer_waters": 12, "hydrogen_bonds_taken_from_them": 6, "ωB97M-V_charge_on_them_e": 0.51, "B3LYP-D4_bonds_to_the_centre_Å": {"H₂O": [2.1, 2.103, 2.104, 2.112, 2.113, 2.114]}, "ωB97M-V_chemical_potential_less_that_with_no_outer_waters_kJ_per_mol": -19.2}, {"hydrogen_bonds_given_to_the_outer_waters": 12, "hydrogen_bonds_taken_from_them": 5, "ωB97M-V_charge_on_them_e": 0.55, "B3LYP-D4_bonds_to_the_centre_Å": {"H₂O": [2.098, 2.099, 2.101, 2.102, 2.119, 2.124]}, "ωB97M-V_chemical_potential_less_that_with_no_outer_waters_kJ_per_mol": -19.9}, {"hydrogen_bonds_given_to_the_outer_waters": 12, "hydrogen_bonds_taken_from_them": 5, "ωB97M-V_charge_on_them_e": 0.56, "B3LYP-D4_bonds_to_the_centre_Å": {"H₂O": [2.079, 2.094, 2.108, 2.108, 2.121, 2.14]}, "ωB97M-V_chemical_potential_less_that_with_no_outer_waters_kJ_per_mol": -19.3}]}, {"species": "C₂H₃O₂⁻", "spin": "singlet", "ωB97M-V_most_negative_donor's_charge_e": -0.8, "ωB97M-V_levels_eV": {"highest filled": -9.431, "lowest empty": 1.207}, "ωB97M-V_dipole_D": 5.56, "ωB97M-V_SMD_solvation_energy_kJ_per_mol": -301.2, "B3LYP-D4_zero_point_energy_kJ_per_mol": 126.5, "symmetry_number": 1, "searched": {"relaxations by the learned potential": 132, "constitutions ranked by DFT": 1, "forms that DFT began to relax": 1}, "its_clusters_with_outer_waters": [{"hydrogen_bonds_given_to_the_outer_waters": 0, "hydrogen_bonds_taken_from_them": 5, "ωB97M-V_charge_on_them_e": -0.38, "ωB97M-V_chemical_potential_less_that_with_no_outer_waters_kJ_per_mol": -10.3}, {"hydrogen_bonds_given_to_the_outer_waters": 0, "hydrogen_bonds_taken_from_them": 6, "ωB97M-V_charge_on_them_e": -0.39, "ωB97M-V_chemical_potential_less_that_with_no_outer_waters_kJ_per_mol": -15.6}, {"hydrogen_bonds_given_to_the_outer_waters": 0, "hydrogen_bonds_taken_from_them": 5, "ωB97M-V_charge_on_them_e": -0.39, "ωB97M-V_chemical_potential_less_that_with_no_outer_waters_kJ_per_mol": -14.6}]}, {"species": "[Ni(C₂H₃O₂)(H₂O)₅]⁺", "spin": "triplet", "spins_tried": ["triplet"], "ωB97M-V_⟨S²⟩": 2.003, "coordination_number": 6, "shape": "octahedral", "opposite_each_other": ["H₂O and H₂O", "H₂O and H₂O", "H₂O and carboxyl O of C₂H₃O₂"], "bonds_to_the_centre": [{"donor": "carboxyl O of C₂H₃O₂", "B3LYP-D4_lengths_Å": [2.039], "ωB97M-V_bond_orders": [0.21]}, {"donor": "H₂O", "B3LYP-D4_lengths_Å": [2.094, 2.098, 2.1, 2.101, 2.105], "ωB97M-V_bond_orders": [0.16, 0.15, 0.16, 0.16, 0.16]}], "ωB97M-V_charges_e": {"Ni": 1.39, "C₂H₃O₂": -0.76, "H₂O, on average": 0.07}, "ωB97M-V_spin_on_the_centre": 1.77, "most_positive_proton": {"on": "O", "ωB97M-V_charge_e": 0.434, "B3LYP-D4_bond_length_Å": 0.971}, "ωB97M-V_levels_eV": {"highest filled": -10.2, "lowest empty": 0.502}, "ωB97M-V_dipole_D": 8.25, "ωB97M-V_SMD_solvation_energy_kJ_per_mol": -318.7, "B3LYP-D4_zero_point_energy_kJ_per_mol": 459.9, "symmetry_number": 4, "searched": {"relaxations by the learned potential": 528, "constitutions ranked by DFT": 34, "forms that DFT began to relax": 11}, "other_forms": [{"form": "[Ni(C₂H₃O₂)(H₂O)₄]⁺", "spin": "triplet", "shape": "octahedral", "donors": {"carboxyl O of C₂H₃O₂": 2, "H₂O": 4}, "free_energy_above_it_with_no_outer_waters_kJ_per_mol": {"ωB97M-V": 4.4, "PBE0-D3(BJ)": 5.3, "r²SCAN-D4": 6.5, "LC-ωPBE-D3(BJ)": 1.3}}], "B3LYP-D4_harmonic_wavenumbers_cm⁻¹": "35i 35 43 71 78 94 104 115 130 135 145 152 163 189 190 206 233 266 313 336 340 346 360 386 442 446 482 503 565 578 585 598 602 620 677 730 860 960 1020 1047 1345 1395 1423 1465 1530 1574 1576 1583 1587 1608 3042 3126 3162 3479 3501 3748 3750 3750 3793 3795 3823 3824 3825", "B3LYP-D4_atoms_Å": "Ni 0.000 0.000 0.000; O 0.688 1.919 0.000; C 1.737 2.277 0.635; C 2.156 3.726 0.536; O 2.439 1.476 1.313; H 2.493 4.091 1.517; H 3.014 3.789 -0.154; H 1.346 4.358 0.151; O -0.812 -1.934 -0.001; O 0.369 -0.206 2.063; O -0.331 0.047 -2.073; O 1.955 -0.692 -0.333; O -1.938 0.743 0.280; H -0.707 -2.402 -0.845; H -0.427 -2.522 0.669; H 1.169 0.359 2.158; H -0.314 0.209 2.615; H 0.465 0.279 -2.579; H -0.997 0.705 -2.331; H 2.464 -0.100 0.267; H 2.113 -1.595 -0.012; H -1.952 1.606 0.725; H -2.514 0.168 0.811", "its_clusters_with_outer_waters": [{"hydrogen_bonds_given_to_the_outer_waters": 9, "hydrogen_bonds_taken_from_them": 6, "ωB97M-V_charge_on_them_e": 0.3, "B3LYP-D4_bonds_to_the_centre_Å": {"carboxyl O of C₂H₃O₂": [2.09], "H₂O": [2.078, 2.081, 2.099, 2.113, 2.121]}, "ωB97M-V_chemical_potential_less_that_with_no_outer_waters_kJ_per_mol": -18.9}], "the_first_cluster's_B3LYP-D4_atoms_Å": "Ni 0.000 0.000 0.000; O 1.169 1.722 0.198; C 1.282 2.530 1.178; C 2.241 3.682 1.005; O 0.635 2.402 2.254; H 2.273 4.316 1.899; H 3.247 3.289 0.790; H 1.933 4.282 0.134; O -1.177 -1.743 -0.273; O -0.227 -0.096 2.066; O 0.264 0.037 -2.096; O 1.672 -1.231 0.084; O -1.696 1.229 -0.143; H -0.759 -2.285 -0.986; H -1.226 -2.312 0.537; H -0.042 0.856 2.288; H -1.162 -0.287 2.326; H 1.021 0.613 -2.345; H -0.532 0.341 -2.610; H 2.563 -0.813 -0.007; H 1.692 -1.838 0.865; H -1.956 1.678 0.700; H -2.482 0.735 -0.457; O 1.099 -0.983 4.332; H 0.617 -0.752 3.503; H 0.482 -1.543 4.828; O 0.067 -2.700 -2.504; H 0.334 -1.754 -2.529; H 0.887 -3.188 -2.335; O -2.020 0.570 -3.431; H -2.639 0.177 -2.774; H -2.263 1.507 -3.476; O 0.279 1.673 5.006; H 0.518 2.094 4.157; H 0.642 0.764 4.922; O -3.397 -0.587 -1.328; H -4.277 -0.961 -1.175; H -2.742 -1.210 -0.932; O 2.525 1.613 -2.077; H 2.080 1.877 -1.229; H 2.731 2.433 -2.549; O 1.490 -2.996 2.168; H 1.672 -2.486 2.979; H 0.513 -3.098 2.176; O -2.167 2.690 2.127; H -2.411 2.232 2.959; H -1.197 2.795 2.209; O -2.399 1.310 4.591; H -2.916 1.563 5.370; H -1.444 1.443 4.833; O -2.688 -0.825 2.960; H -2.698 -0.115 3.650; H -3.410 -0.610 2.350; O -1.320 -3.090 2.083; H -1.843 -2.411 2.565; H -1.828 -3.913 2.143; O 4.068 0.000 -0.434; H 3.712 0.586 -1.140; H 4.690 -0.592 -0.883"}], "run_times": ["a search by a learned potential (OrbMol-v2, with a cheap continuum), with single points by B3LYP-D4 in C-PCM water in PySCF, 4 runs (3 to 23 atoms): 18 to 430 s each on 8 vCPUs (AMD EPYC, Intel Xeon).", "relaxation of the likeliest forms by B3LYP-D4 in C-PCM water, in PySCF, 3 runs (19 to 23 atoms): 481 to 1,245 s each on 8 vCPUs (AMD EPYC, Intel Xeon).", "a search by a learned potential (OrbMol-v2, with a cheap continuum), with single points and forces by B3LYP-D4 in C-PCM water in PySCF, 3 runs (19 to 23 atoms): 189 to 701 s each on 8 vCPUs (AMD EPYC, Intel Xeon).", "relaxation of the likeliest forms by B3LYP-D4 in C-PCM water, in PySCF, 2 runs (3 to 7 atoms): 17 to 29 s each on 4 vCPUs (AMD EPYC).", "vibrations by B3LYP-D4 in C-PCM water, in PySCF, 2 runs (3 to 7 atoms): 5 to 31 s each on 4 vCPUs (AMD EPYC).", "def2-TZVPD single points in PySCF, in four functionals in SMD water, and in ωB97M-V also in C-PCM and a vacuum, 10 runs (3 to 23 atoms): 11 to 1,189 s each on 4 vCPUs (AMD EPYC).", "vibrations by B3LYP-D4 in C-PCM water, in PySCF, 3 runs (19 to 23 atoms): 258 to 924 s each on 16 vCPUs (AMD EPYC).", "a search of outer waters by a learned potential (OrbMol-v2, with a cheap continuum), 7 runs (43 to 59 atoms): 577 to 1,250 s each on 32 vCPUs (AMD EPYC, Intel Xeon).", "relaxation with outer waters by B3LYP-D4 in C-PCM water, in PySCF, 6 runs (43 to 55 atoms): 378 to 1,260 s each on 16 vCPUs (AMD EPYC, Intel Xeon).", "vibrations with outer waters by B3LYP-D4 in C-PCM water, in PySCF, 16 runs (43 to 59 atoms): 1,061 to 2,621 s each on 32 vCPUs (AMD EPYC, Intel Xeon).", "def2-TZVPD single points in PySCF, in three functionals in SMD water, 3 runs (55 atoms): 1,381 to 1,486 s each on 16 vCPUs (AMD EPYC, Intel Xeon).", "def2-TZVPD single points in PySCF, in three functionals in SMD water, 3 runs (43 atoms): 897 to 1,159 s each on 8 vCPUs (AMD EPYC).", "relaxation with outer waters by B3LYP-D4 in C-PCM water, in PySCF (59 atoms): 831 s on 32 vCPUs (AMD EPYC).", "def2-TZVPD single points in PySCF, in three functionals in SMD water (59 atoms): 1,012 s on 32 vCPUs (AMD EPYC)."]}